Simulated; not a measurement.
{"material": "amorphous Ca₀.₆Ta₀.₄O₁.₆ on GaN", "family": "amorphous insulators on GaN and silicon carbide", "design": {"channel": "GaN", "host": "Ca", "guest": "Ta", "share": 0.4, "nitrogen": 0}, "what": "one periodic stack of amorphous Ca₀.₆Ta₀.₄O₁.₆ and GaN(0001), with two interfaces", "formula": "Ca24Ga120Ta16H18N120O73", "method": "Quenched from the melt with the learned potential PET-MAD, and partly relaxed in r²SCAN with the channel's inner planes held. The barriers use this stack's line-up, HSE06 edges for the channel, and dielectric-dependent PBE0 edges for the vibrating glass. The channel is two mirrored halves, whose backs are capped with hydrogen and face each other across a gap.", "check_against_measurements": {"summary": "Barriers for holes were compared with 18 photoemission values from three groups, mostly of simple oxides on GaN. A change of insulator within one group's values was 0.63 eV off, against 1.03 eV for predicting no change, but among the metal oxides alone it was hardly better than predicting no change. Barriers for electrons failed the same check (1.6 eV off, no better than no change), and oxynitrides, the interface's own dipole and the other properties are unchecked.", "properties": {"barrier for holes": {"bar": "missed, with an error in a change of 0.63 eV, where 0.5 was allowed and predicting no change gives 1.03", "least_change_taken_as_resolved": "0.65 eV"}}, "failed": {"barrier for electrons": "an error in a change of 1.63 eV, against a bar of 0.50 and 1.60 for predicting no change"}}, "known_limit": "Against 12 measured cases on GaN and SiC, ten of this method's conduction edges were within about 0.8 eV, as often high as low. MgO's was about 3 eV too low, and that of an oxide of Al and Ti 1.5 eV too high. So a change in the barrier for electrons between insulators was no better than predicting none.", "caveats": ["By our own rule, a cell is partly crystallised if its cations' strongest Bragg peak is over half a perfect crystal's. Glassy ones have 0.15 to 0.4 of it, and some lie between.", "The hybrid's gaps of these glasses can miss those of real films by about 2 eV either way. Silica's is 9.9 eV against a measured 8.9 (Afanas'ev and Stesmans, 2000), and MgO's barriers on GaN are 2.3 eV for holes and 0.1 for electrons, against a measured 1.2 and 2.8 (Supardan and colleagues, 2019)."], "quench_ps": 13.8, "partly_crystallised": false, "strongest_bragg_peak_of_the_cations": 0.274, "barriers_ev": {"electrons": 1.227, "holes": 2.058}, "r2scan_gap_at_one_k_point_ev": 2.416, "largest_force_left_ev_angstrom": 0.03, "structure_from_learned_potential": {"lattice_angstrom": [[9.567, 5.524, 0.0], [-9.567, 5.524, 0.0], [0.0, 0.0, 48.087]], "sites_fractional": [["Ga", 0.007, 0.508, 0.5828], ["Ga", 0.1703, 0.8356, 0.5794], ["Ga", 0.0019, 0.007, 0.5826], ["Ga", 0.1658, 0.3383, 0.5828], ["Ga", 0.3401, 0.666, 0.5855], ["Ga", 0.3358, 0.1698, 0.5846], ["Ga", 0.502, 0.4993, 0.5855], ["Ga", 0.6694, 0.8358, 0.5855], ["Ga", 0.4999, 0.9975, 0.5839], ["Ga", 0.6596, 0.324, 0.5841], ["Ga", 0.831, 0.6669, 0.5803], ["Ga", 0.837, 0.1723, 0.5836], ["N", 0.1741, 0.6701, 0.5694], ["N", 0.3369, 0.0043, 0.5698], ["N", 0.1695, 0.1706, 0.5705], ["N", 0.3366, 0.5, 0.5703], ["N", 0.5028, 0.8344, 0.5704], ["N", 0.5006, 0.3338, 0.5699], ["N", 0.6653, 0.668, 0.5701], ["N", 0.8355, 0.0049, 0.5706], ["N", 0.6672, 0.1634, 0.5702], ["N", 0.8315, 0.4968, 0.5713], ["N", 0.0003, 0.8367, 0.5693], ["N", 0.9993, 0.3378, 0.5692], ["Ga", 0.1684, 0.6663, 0.5292], ["Ga", 0.3352, 0.002, 0.5293], ["Ga", 0.1677, 0.1675, 0.5298], ["Ga", 0.3344, 0.5005, 0.5301], ["Ga", 0.5002, 0.8332, 0.5302], ["Ga", 0.5, 0.3339, 0.5299], ["Ga", 0.6649, 0.6667, 0.5297], ["Ga", 0.8328, 0.0003, 0.5299], ["Ga", 0.6667, 0.166, 0.5297], ["Ga", 0.8327, 0.4984, 0.5298], ["Ga", 0.9998, 0.8342, 0.5288], ["Ga", 0.9997, 0.3334, 0.5292], ["N", 0.0, 0.5, 0.5162], ["N", 0.1667, 0.8333, 0.5162], ["N", 0.0, 0.0, 0.5162], ["N", 0.1667, 0.3333, 0.5162], ["N", 0.3333, 0.6667, 0.5162], ["N", 0.3333, 0.1667, 0.5162], ["N", 0.5, 0.5, 0.5162], ["N", 0.6667, 0.8333, 0.5162], ["N", 0.5, 0.0, 0.5162], ["N", 0.6667, 0.3333, 0.5162], ["N", 0.8333, 0.6667, 0.5162], ["N", 0.8333, 0.1667, 0.5162], ["Ga", 0.0, 0.5, 0.4755], ["Ga", 0.1667, 0.8333, 0.4755], ["Ga", 0.0, 0.0, 0.4755], ["Ga", 0.1667, 0.3333, 0.4755], ["Ga", 0.3333, 0.6667, 0.4755], ["Ga", 0.3333, 0.1667, 0.4755], ["Ga", 0.5, 0.5, 0.4755], ["Ga", 0.6667, 0.8333, 0.4755], ["Ga", 0.5, 0.0, 0.4755], ["Ga", 0.6667, 0.3333, 0.4755], ["Ga", 0.8333, 0.6667, 0.4755], ["Ga", 0.8333, 0.1667, 0.4755], ["N", 0.1667, 0.6667, 0.4621], ["N", 0.3333, 1.0, 0.4621], ["N", 0.1667, 0.1667, 0.4621], ["N", 0.3333, 0.5, 0.4621], ["N", 0.5, 0.8333, 0.4621], ["N", 0.5, 0.3333, 0.4621], ["N", 0.6667, 0.6667, 0.4621], ["N", 0.8333, 1.0, 0.4621], ["N", 0.6667, 0.1667, 0.4621], ["N", 0.8333, 0.5, 0.4621], ["N", 0.0, 0.8333, 0.4621], ["N", 1.0, 0.3333, 0.4621], ["Ga", 0.1667, 0.6667, 0.4214], ["Ga", 0.3333, 1.0, 0.4214], ["Ga", 0.1667, 0.1667, 0.4214], ["Ga", 0.3333, 0.5, 0.4214], ["Ga", 0.5, 0.8333, 0.4214], ["Ga", 0.5, 0.3333, 0.4214], ["Ga", 0.6667, 0.6667, 0.4214], ["Ga", 0.8333, 1.0, 0.4214], ["Ga", 0.6667, 0.1667, 0.4214], ["Ga", 0.8333, 0.5, 0.4214], ["Ga", 0.0, 0.8333, 0.4214], ["Ga", 1.0, 0.3333, 0.4214], ["N", 0.0, 0.5, 0.4081], ["N", 0.1667, 0.8333, 0.4081], ["N", 0.0, 0.0, 0.4081], ["N", 0.1667, 0.3333, 0.4081], ["N", 0.3333, 0.6667, 0.4081], ["N", 0.3333, 0.1667, 0.4081], ["N", 0.5, 0.5, 0.4081], ["N", 0.6667, 0.8333, 0.4081], ["N", 0.5, 0.0, 0.4081], ["N", 0.6667, 0.3333, 0.4081], ["N", 0.8333, 0.6667, 0.4081], ["N", 0.8333, 0.1667, 0.4081], ["Ga", 0.0, 0.5, 0.3674], ["Ga", 0.1667, 0.8333, 0.3674], ["Ga", 0.0, 0.0, 0.3674], ["Ga", 0.1667, 0.3333, 0.3674], ["Ga", 0.3333, 0.6667, 0.3674], ["Ga", 0.3333, 0.1667, 0.3674], ["Ga", 0.5, 0.5, 0.3674], ["Ga", 0.6667, 0.8333, 0.3674], ["Ga", 0.5, 0.0, 0.3674], ["Ga", 0.6667, 0.3333, 0.3674], ["Ga", 0.8333, 0.6667, 0.3674], ["Ga", 0.8333, 0.1667, 0.3674], ["N", 0.1667, 0.6667, 0.3541], ["N", 0.3333, 1.0, 0.3541], ["N", 0.1667, 0.1667, 0.3541], ["N", 0.3333, 0.5, 0.3541], ["N", 0.5, 0.8333, 0.3541], ["N", 0.5, 0.3333, 0.3541], ["N", 0.6667, 0.6667, 0.3541], ["N", 0.8333, 1.0, 0.3541], ["N", 0.6667, 0.1667, 0.3541], ["N", 0.8333, 0.5, 0.3541], ["N", 0.0, 0.8333, 0.3541], ["N", 1.0, 0.3333, 0.3541], ["H", 0.3333, 1.0, 0.3329], ["H", 0.1667, 0.1667, 0.3329], ["H", 0.3333, 0.5, 0.3329], ["H", 0.5, 0.8333, 0.3329], ["H", 0.6667, 0.6667, 0.3329], ["H", 0.6667, 0.1667, 0.3329], ["H", 0.8333, 0.5, 0.3329], ["H", 0.0, 0.8333, 0.3329], ["H", 1.0, 0.3333, 0.3329], ["Ga", 0.0039, 0.5001, 0.0002], ["Ga", 0.1691, 0.8339, 0.0016], ["Ga", 0.9986, 0.9971, 0.9998], ["Ga", 0.168, 0.3301, 0.998], ["Ga", 0.3354, 0.6688, 0.9977], ["Ga", 0.3301, 0.1606, 0.0025], ["Ga", 0.4993, 0.5006, 0.9994], ["Ga", 0.6668, 0.833, 0.9999], ["Ga", 0.5011, 0.9994, 0.0029], ["Ga", 0.6656, 0.3302, 0.9991], ["Ga", 0.8355, 0.6686, 0.9997], ["Ga", 0.8326, 0.1652, 0.0007], ["N", 0.1682, 0.6653, 0.0134], ["N", 0.3327, 0.9965, 0.0155], ["N", 0.1642, 0.1635, 0.0135], ["N", 0.3317, 0.4996, 0.0127], ["N", 0.5005, 0.8312, 0.0138], ["N", 0.5001, 0.3317, 0.0128], ["N", 0.6691, 0.667, 0.013], ["N", 0.8344, 0.0004, 0.0137], ["N", 0.6703, 0.1698, 0.0141], ["N", 0.833, 0.4981, 0.012], ["N", 0.0, 0.8329, 0.0136], ["N", 0.0013, 0.3325, 0.0123], ["Ga", 0.1678, 0.6664, 0.0538], ["Ga", 0.333, 0.9993, 0.0551], ["Ga", 0.1658, 0.1665, 0.0539], ["Ga", 0.3329, 0.5002, 0.0531], ["Ga", 0.4997, 0.832, 0.054], ["Ga", 0.5006, 0.3337, 0.0537], ["Ga", 0.667, 0.6668, 0.0536], ["Ga", 0.8335, 0.9999, 0.054], ["Ga", 0.6677, 0.1677, 0.0544], ["Ga", 0.8332, 0.4996, 0.0534], ["Ga", 0.9999, 0.8336, 0.054], ["Ga", 0.0008, 0.3333, 0.0534], ["N", 0.0, 0.5, 0.0673], ["N", 0.1667, 0.8333, 0.0673], ["N", 0.0, 0.0, 0.0673], ["N", 0.1667, 0.3333, 0.0673], ["N", 0.3333, 0.6667, 0.0673], ["N", 0.3333, 0.1667, 0.0673], ["N", 0.5, 0.5, 0.0673], ["N", 0.6667, 0.8333, 0.0673], ["N", 0.5, 0.0, 0.0673], ["N", 0.6667, 0.3333, 0.0673], ["N", 0.8333, 0.6667, 0.0673], ["N", 0.8333, 0.1667, 0.0673], ["Ga", 0.0, 0.5, 0.108], ["Ga", 0.1667, 0.8333, 0.108], ["Ga", 0.0, 0.0, 0.108], ["Ga", 0.1667, 0.3333, 0.108], ["Ga", 0.3333, 0.6667, 0.108], ["Ga", 0.3333, 0.1667, 0.108], ["Ga", 0.5, 0.5, 0.108], ["Ga", 0.6667, 0.8333, 0.108], ["Ga", 0.5, 0.0, 0.108], ["Ga", 0.6667, 0.3333, 0.108], ["Ga", 0.8333, 0.6667, 0.108], ["Ga", 0.8333, 0.1667, 0.108], ["N", 0.1667, 0.6667, 0.1213], ["N", 0.3333, 1.0, 0.1213], ["N", 0.1667, 0.1667, 0.1213], ["N", 0.3333, 0.5, 0.1213], ["N", 0.5, 0.8333, 0.1213], ["N", 0.5, 0.3333, 0.1213], ["N", 0.6667, 0.6667, 0.1213], ["N", 0.8333, 1.0, 0.1213], ["N", 0.6667, 0.1667, 0.1213], ["N", 0.8333, 0.5, 0.1213], ["N", 0.0, 0.8333, 0.1213], ["N", 1.0, 0.3333, 0.1213], ["Ga", 0.1667, 0.6667, 0.162], ["Ga", 0.3333, 1.0, 0.162], ["Ga", 0.1667, 0.1667, 0.162], ["Ga", 0.3333, 0.5, 0.162], ["Ga", 0.5, 0.8333, 0.162], ["Ga", 0.5, 0.3333, 0.162], ["Ga", 0.6667, 0.6667, 0.162], ["Ga", 0.8333, 1.0, 0.162], ["Ga", 0.6667, 0.1667, 0.162], ["Ga", 0.8333, 0.5, 0.162], ["Ga", 0.0, 0.8333, 0.162], ["Ga", 1.0, 0.3333, 0.162], ["N", 0.0, 0.5, 0.1753], ["N", 0.1667, 0.8333, 0.1753], ["N", 0.0, 0.0, 0.1753], ["N", 0.1667, 0.3333, 0.1753], ["N", 0.3333, 0.6667, 0.1753], ["N", 0.3333, 0.1667, 0.1753], ["N", 0.5, 0.5, 0.1753], ["N", 0.6667, 0.8333, 0.1753], ["N", 0.5, 0.0, 0.1753], ["N", 0.6667, 0.3333, 0.1753], ["N", 0.8333, 0.6667, 0.1753], ["N", 0.8333, 0.1667, 0.1753], ["Ga", 0.0, 0.5, 0.216], ["Ga", 0.1667, 0.8333, 0.216], ["Ga", 0.0, 0.0, 0.216], ["Ga", 0.1667, 0.3333, 0.216], ["Ga", 0.3333, 0.6667, 0.216], ["Ga", 0.3333, 0.1667, 0.216], ["Ga", 0.5, 0.5, 0.216], ["Ga", 0.6667, 0.8333, 0.216], ["Ga", 0.5, 0.0, 0.216], ["Ga", 0.6667, 0.3333, 0.216], ["Ga", 0.8333, 0.6667, 0.216], ["Ga", 0.8333, 0.1667, 0.216], ["N", 0.1667, 0.6667, 0.2293], ["N", 0.3333, 1.0, 0.2293], ["N", 0.1667, 0.1667, 0.2293], ["N", 0.3333, 0.5, 0.2293], ["N", 0.5, 0.8333, 0.2293], ["N", 0.5, 0.3333, 0.2293], ["N", 0.6667, 0.6667, 0.2293], ["N", 0.8333, 1.0, 0.2293], ["N", 0.6667, 0.1667, 0.2293], ["N", 0.8333, 0.5, 0.2293], ["N", 0.0, 0.8333, 0.2293], ["N", 1.0, 0.3333, 0.2293], ["H", 0.3333, 1.0, 0.2506], ["H", 0.1667, 0.1667, 0.2506], ["H", 0.3333, 0.5, 0.2506], ["H", 0.5, 0.8333, 0.2506], ["H", 0.6667, 0.6667, 0.2506], ["H", 0.6667, 0.1667, 0.2506], ["H", 0.8333, 0.5, 0.2506], ["H", 0.0, 0.8333, 0.2506], ["H", 1.0, 0.3333, 0.2506], ["O", 0.4312, 0.2657, 0.9183], ["Ca", 0.9322, 0.9899, 0.8002], ["Ta", 0.0747, 0.8142, 0.8754], ["O", 0.4794, 0.2238, 0.7752], ["Ta", 0.8401, 0.0157, 0.9413], ["O", 0.9802, 0.1302, 0.914], ["O", 0.1736, 0.3172, 0.9605], ["Ca", 0.4118, 0.9899, 0.774], ["O", 0.8522, 0.2005, 0.623], ["O", 0.8487, 0.681, 0.6196], ["O", 0.6647, 0.7963, 0.7396], ["O", 0.2459, 0.9953, 0.7397], ["Ca", 0.4878, 0.6484, 0.7719], ["Ta", 0.0041, 0.8375, 0.6345], ["Ta", 0.5681, 0.3481, 0.805], ["O", 0.4869, 0.4586, 0.7353], ["O", 0.4045, 0.1978, 0.8299], ["Ca", 0.9332, 0.6148, 0.815], ["O", 0.9455, 0.8576, 0.8851], ["O", 0.0405, 0.5292, 0.6211], ["O", 0.0771, 0.0929, 0.8384], ["O", 0.6833, 0.8626, 0.9623], ["Ca", 0.309, 0.2289, 0.7514], ["Ta", 0.0106, 0.6666, 0.9426], ["O", 0.7633, 0.9603, 0.8311], ["O", 0.5797, 0.8579, 0.6855], ["O", 0.8695, 0.5324, 0.9149], ["Ca", 0.2268, 0.4912, 0.7057], ["O", 0.6279, 0.2837, 0.6216], ["O", 0.9926, 0.4705, 0.736], ["O", 0.6795, 0.6265, 0.6788], ["Ca", 0.8409, 0.3238, 0.9311], ["O", 0.7788, 0.1459, 0.7342], ["O", 0.6477, 0.5267, 0.8884], ["O", 0.1763, 0.02, 0.7915], ["Ta", 0.5464, 0.4634, 0.6979], ["O", 0.9176, 0.7721, 0.7853], ["O", 0.4813, 0.8201, 0.7981], ["O", 0.9491, 0.6184, 0.862], ["O", 0.499, 0.9418, 0.7361], ["Ca", 0.8715, 0.008, 0.8747], ["O", 0.1085, 0.8398, 0.8336], ["O", 0.5068, 0.0255, 0.966], ["O", 0.5337, 0.4888, 0.7959], ["O", 0.9602, 0.735, 0.7313], ["O", 0.8519, 0.0166, 0.7045], ["Ca", 0.1743, 0.1489, 0.935], ["Ca", 0.7089, 0.4811, 0.6436], ["O", 0.4631, 0.037, 0.9149], ["Ca", 0.6875, 0.0145, 0.6474], ["O", 0.3413, 0.1689, 0.6229], ["Ca", 0.267, 0.7619, 0.6466], ["Ca", 0.7365, 0.5727, 0.7547], ["O", 0.1396, 0.3411, 0.6201], ["O", 0.7156, 0.2929, 0.8903], ["O", 0.146, 0.8119, 0.9637], ["Ta", 0.6495, 0.9347, 0.7199], ["Ta", 0.9934, 0.3643, 0.6419], ["O", 0.5075, 0.9702, 0.8532], ["Ca", 0.3294, 0.91, 0.7054], ["Ca", 0.9826, 0.6022, 0.6967], ["O", 0.514, 0.4909, 0.6232], ["Ca", 0.5028, 0.8729, 0.9361], ["O", 0.1532, 0.8322, 0.6182], ["Ca", 0.7445, 0.2854, 0.7019], ["Ca", 0.3031, 0.3313, 0.6458], ["O", 0.9808, 0.9896, 0.9609], ["Ca", 0.8199, 0.2773, 0.777], ["Ta", 0.4708, 0.1321, 0.6466], ["O", 0.7147, 0.9439, 0.911], ["O", 0.0082, 0.9974, 0.622], ["Ta", 0.4746, 0.1579, 0.9428], ["O", 0.2368, 0.006, 0.8713], ["O", 0.8555, 0.6659, 0.9605], ["O", 0.0839, 0.3482, 0.6726], ["O", 0.123, 0.7566, 0.9088], ["O", 0.7483, 0.4347, 0.7863], ["O", 0.314, 0.9876, 0.6644], ["Ca", 0.6556, 0.5067, 0.9349], ["O", 0.4889, 0.9973, 0.6229], ["O", 0.9932, 0.8, 0.6718], ["Ta", 0.211, 0.0471, 0.8315], ["O", 0.8282, 0.159, 0.961], ["O", 0.3456, 0.682, 0.9598], ["O", 0.6896, 0.4076, 0.8396], ["O", 0.3994, 0.489, 0.6819], ["Ta", 0.9615, 0.1365, 0.737], ["Ta", 0.1196, 0.5715, 0.7637], ["O", 0.9902, 0.9858, 0.7476], ["O", 0.1688, 0.7616, 0.7699], ["O", 0.3161, 0.1204, 0.9647], ["O", 0.9497, 0.1703, 0.775], ["O", 0.1402, 0.2694, 0.7281], ["O", 0.8767, 0.4146, 0.6656], ["O", 0.5965, 0.1235, 0.6737], ["O", 0.6844, 0.8493, 0.6227], ["O", 0.275, 0.559, 0.7552], ["O", 0.7172, 0.4642, 0.7138], ["Ca", 0.532, 0.6722, 0.6488], ["O", 0.361, 0.6678, 0.6227], ["Ta", 0.7672, 0.4719, 0.8767], ["Ta", 0.598, 0.9625, 0.8225], ["Ca", 0.3324, 0.5006, 0.9408], ["O", 0.0267, 0.4831, 0.7954], ["O", 0.5064, 0.5119, 0.9621], ["O", 0.6329, 0.1187, 0.8015], ["Ta", 0.0701, 0.8669, 0.7586], ["Ca", 0.8475, 0.8135, 0.7029], ["O", 0.2099, 0.6857, 0.6919], ["Ca", 0.4852, 0.1429, 0.8747], ["O", 0.6533, 0.3145, 0.9584], ["O", 0.0061, 0.511, 0.9602], ["O", 0.5007, 0.3088, 0.6733]]}, "structure_after_r2scan": {"lattice_angstrom": [[9.567, 5.524, 0.0], [-9.567, 5.524, 0.0], [0.0, 0.0, 48.087]], "sites_fractional": [["Ga", 0.0061, 0.5076, 0.5823], ["Ga", 0.1707, 0.8349, 0.5803], ["Ga", 0.0022, 0.0073, 0.5826], ["Ga", 0.1643, 0.3386, 0.5832], ["Ga", 0.3384, 0.666, 0.5853], ["Ga", 0.336, 0.169, 0.5843], ["Ga", 0.5009, 0.4988, 0.5849], ["Ga", 0.669, 0.8354, 0.5855], ["Ga", 0.4998, 0.9974, 0.5839], ["Ga", 0.6596, 0.3244, 0.5837], ["Ga", 0.832, 0.6678, 0.5807], ["Ga", 0.8359, 0.1721, 0.5832], ["N", 0.1733, 0.6702, 0.5693], ["N", 0.3364, 0.0031, 0.57], ["N", 0.1697, 0.1715, 0.5708], ["N", 0.3351, 0.4998, 0.5704], ["N", 0.5027, 0.8344, 0.5705], ["N", 0.5002, 0.3334, 0.5697], ["N", 0.6659, 0.668, 0.5702], ["N", 0.8355, 0.0047, 0.5707], ["N", 0.6662, 0.1633, 0.5701], ["N", 0.8309, 0.4975, 0.5712], ["N", 0.0015, 0.837, 0.5697], ["N", 0.9987, 0.3374, 0.5691], ["Ga", 0.1685, 0.6668, 0.5291], ["Ga", 0.3349, 0.0015, 0.5294], ["Ga", 0.1678, 0.168, 0.5299], ["Ga", 0.334, 0.5004, 0.53], ["Ga", 0.5002, 0.8333, 0.5302], ["Ga", 0.4999, 0.3338, 0.5297], ["Ga", 0.6651, 0.6668, 0.5297], ["Ga", 0.8328, 0.0002, 0.5299], ["Ga", 0.6664, 0.1659, 0.5296], ["Ga", 0.8325, 0.4987, 0.5298], ["Ga", 0.0002, 0.8343, 0.5289], ["Ga", 0.9999, 0.3335, 0.5291], ["N", 0.0, 0.5, 0.5162], ["N", 0.1667, 0.8333, 0.5162], ["N", 0.0, 0.0, 0.5162], ["N", 0.1667, 0.3333, 0.5162], ["N", 0.3333, 0.6667, 0.5162], ["N", 0.3333, 0.1667, 0.5162], ["N", 0.5, 0.5, 0.5162], ["N", 0.6667, 0.8333, 0.5162], ["N", 0.5, 0.0, 0.5162], ["N", 0.6667, 0.3333, 0.5162], ["N", 0.8333, 0.6667, 0.5162], ["N", 0.8333, 0.1667, 0.5162], ["Ga", 0.0, 0.5, 0.4755], ["Ga", 0.1667, 0.8333, 0.4755], ["Ga", 0.0, 0.0, 0.4755], ["Ga", 0.1667, 0.3333, 0.4755], ["Ga", 0.3333, 0.6667, 0.4755], ["Ga", 0.3333, 0.1667, 0.4755], ["Ga", 0.5, 0.5, 0.4755], ["Ga", 0.6667, 0.8333, 0.4755], ["Ga", 0.5, 0.0, 0.4755], ["Ga", 0.6667, 0.3333, 0.4755], ["Ga", 0.8333, 0.6667, 0.4755], ["Ga", 0.8333, 0.1667, 0.4755], ["N", 0.1667, 0.6667, 0.4621], ["N", 0.3333, 1.0, 0.4621], ["N", 0.1667, 0.1667, 0.4621], ["N", 0.3333, 0.5, 0.4621], ["N", 0.5, 0.8333, 0.4621], ["N", 0.5, 0.3333, 0.4621], ["N", 0.6667, 0.6667, 0.4621], ["N", 0.8333, 1.0, 0.4621], ["N", 0.6667, 0.1667, 0.4621], ["N", 0.8333, 0.5, 0.4621], ["N", 0.0, 0.8333, 0.4621], ["N", 1.0, 0.3333, 0.4621], ["Ga", 0.1667, 0.6667, 0.4214], ["Ga", 0.3333, 1.0, 0.4214], ["Ga", 0.1667, 0.1667, 0.4214], ["Ga", 0.3333, 0.5, 0.4214], ["Ga", 0.5, 0.8333, 0.4214], ["Ga", 0.5, 0.3333, 0.4214], ["Ga", 0.6667, 0.6667, 0.4214], ["Ga", 0.8333, 1.0, 0.4214], ["Ga", 0.6667, 0.1667, 0.4214], ["Ga", 0.8333, 0.5, 0.4214], ["Ga", 0.0, 0.8333, 0.4214], ["Ga", 1.0, 0.3333, 0.4214], ["N", 0.0, 0.5, 0.4081], ["N", 0.1667, 0.8333, 0.4081], ["N", 0.0, 0.0, 0.4081], ["N", 0.1667, 0.3333, 0.4081], ["N", 0.3333, 0.6667, 0.4081], ["N", 0.3333, 0.1667, 0.4081], ["N", 0.5, 0.5, 0.4081], ["N", 0.6667, 0.8333, 0.4081], ["N", 0.5, 0.0, 0.4081], ["N", 0.6667, 0.3333, 0.4081], ["N", 0.8333, 0.6667, 0.4081], ["N", 0.8333, 0.1667, 0.4081], ["Ga", 0.0, 0.5, 0.3674], ["Ga", 0.1667, 0.8333, 0.3674], ["Ga", 0.0, 0.0, 0.3674], ["Ga", 0.1667, 0.3333, 0.3674], ["Ga", 0.3333, 0.6667, 0.3674], ["Ga", 0.3333, 0.1667, 0.3674], ["Ga", 0.5, 0.5, 0.3674], ["Ga", 0.6667, 0.8333, 0.3674], ["Ga", 0.5, 0.0, 0.3674], ["Ga", 0.6667, 0.3333, 0.3674], ["Ga", 0.8333, 0.6667, 0.3674], ["Ga", 0.8333, 0.1667, 0.3674], ["N", 0.1667, 0.6667, 0.3541], ["N", 0.3333, 1.0, 0.3541], ["N", 0.1667, 0.1667, 0.3541], ["N", 0.3333, 0.5, 0.3541], ["N", 0.5, 0.8333, 0.3541], ["N", 0.5, 0.3333, 0.3541], ["N", 0.6667, 0.6667, 0.3541], ["N", 0.8333, 1.0, 0.3541], ["N", 0.6667, 0.1667, 0.3541], ["N", 0.8333, 0.5, 0.3541], ["N", 0.0, 0.8333, 0.3541], ["N", 1.0, 0.3333, 0.3541], ["H", 0.3333, 1.0, 0.3329], ["H", 0.1667, 0.1667, 0.3329], ["H", 0.3333, 0.5, 0.3329], ["H", 0.5, 0.8333, 0.3329], ["H", 0.6667, 0.6667, 0.3329], ["H", 0.6667, 0.1667, 0.3329], ["H", 0.8333, 0.5, 0.3329], ["H", 0.0, 0.8333, 0.3329], ["H", 1.0, 0.3333, 0.3329], ["Ga", 0.0022, 0.4997, 0.9998], ["Ga", 0.1671, 0.8327, 0.0012], ["Ga", 0.9969, 0.997, 0.9997], ["Ga", 0.1669, 0.33, 0.9982], ["Ga", 0.3339, 0.6682, 0.9979], ["Ga", 0.3281, 0.1598, 0.0026], ["Ga", 0.4973, 0.5, 0.9996], ["Ga", 0.6657, 0.833, 1.0], ["Ga", 0.4998, 0.9993, 0.003], ["Ga", 0.6631, 0.3293, 0.9991], ["Ga", 0.8339, 0.668, 0.0], ["Ga", 0.8319, 0.1656, 0.0009], ["N", 0.1664, 0.6646, 0.0132], ["N", 0.3309, 0.9955, 0.0153], ["N", 0.1628, 0.163, 0.0135], ["N", 0.3304, 0.4994, 0.0129], ["N", 0.4996, 0.8314, 0.0137], ["N", 0.4983, 0.3307, 0.0128], ["N", 0.6678, 0.6668, 0.0129], ["N", 0.8332, 0.0005, 0.0137], ["N", 0.669, 0.1695, 0.014], ["N", 0.8314, 0.4973, 0.0119], ["N", 0.9989, 0.8328, 0.0135], ["N", 0.0003, 0.3328, 0.0123], ["Ga", 0.1674, 0.6663, 0.0537], ["Ga", 0.3327, 0.999, 0.055], ["Ga", 0.1655, 0.1665, 0.0539], ["Ga", 0.3326, 0.5002, 0.0532], ["Ga", 0.4995, 0.832, 0.054], ["Ga", 0.5003, 0.3336, 0.0537], ["Ga", 0.6668, 0.6669, 0.0536], ["Ga", 0.8333, 0.9999, 0.054], ["Ga", 0.6675, 0.1677, 0.0544], ["Ga", 0.833, 0.4995, 0.0534], ["Ga", 0.9998, 0.8337, 0.054], ["Ga", 0.0008, 0.3336, 0.0534], ["N", 0.0, 0.5, 0.0673], ["N", 0.1667, 0.8333, 0.0673], ["N", 0.0, 0.0, 0.0673], ["N", 0.1667, 0.3333, 0.0673], ["N", 0.3333, 0.6667, 0.0673], ["N", 0.3333, 0.1667, 0.0673], ["N", 0.5, 0.5, 0.0673], ["N", 0.6667, 0.8333, 0.0673], ["N", 0.5, 0.0, 0.0673], ["N", 0.6667, 0.3333, 0.0673], ["N", 0.8333, 0.6667, 0.0673], ["N", 0.8333, 0.1667, 0.0673], ["Ga", 0.0, 0.5, 0.108], ["Ga", 0.1667, 0.8333, 0.108], ["Ga", 0.0, 0.0, 0.108], ["Ga", 0.1667, 0.3333, 0.108], ["Ga", 0.3333, 0.6667, 0.108], ["Ga", 0.3333, 0.1667, 0.108], ["Ga", 0.5, 0.5, 0.108], ["Ga", 0.6667, 0.8333, 0.108], ["Ga", 0.5, 0.0, 0.108], ["Ga", 0.6667, 0.3333, 0.108], ["Ga", 0.8333, 0.6667, 0.108], ["Ga", 0.8333, 0.1667, 0.108], ["N", 0.1667, 0.6667, 0.1213], ["N", 0.3333, 1.0, 0.1213], ["N", 0.1667, 0.1667, 0.1213], ["N", 0.3333, 0.5, 0.1213], ["N", 0.5, 0.8333, 0.1213], ["N", 0.5, 0.3333, 0.1213], ["N", 0.6667, 0.6667, 0.1213], ["N", 0.8333, 1.0, 0.1213], ["N", 0.6667, 0.1667, 0.1213], ["N", 0.8333, 0.5, 0.1213], ["N", 0.0, 0.8333, 0.1213], ["N", 1.0, 0.3333, 0.1213], ["Ga", 0.1667, 0.6667, 0.162], ["Ga", 0.3333, 1.0, 0.162], ["Ga", 0.1667, 0.1667, 0.162], ["Ga", 0.3333, 0.5, 0.162], ["Ga", 0.5, 0.8333, 0.162], ["Ga", 0.5, 0.3333, 0.162], ["Ga", 0.6667, 0.6667, 0.162], ["Ga", 0.8333, 1.0, 0.162], ["Ga", 0.6667, 0.1667, 0.162], ["Ga", 0.8333, 0.5, 0.162], ["Ga", 0.0, 0.8333, 0.162], ["Ga", 1.0, 0.3333, 0.162], ["N", 0.0, 0.5, 0.1753], ["N", 0.1667, 0.8333, 0.1753], ["N", 0.0, 0.0, 0.1753], ["N", 0.1667, 0.3333, 0.1753], ["N", 0.3333, 0.6667, 0.1753], ["N", 0.3333, 0.1667, 0.1753], ["N", 0.5, 0.5, 0.1753], ["N", 0.6667, 0.8333, 0.1753], ["N", 0.5, 0.0, 0.1753], ["N", 0.6667, 0.3333, 0.1753], ["N", 0.8333, 0.6667, 0.1753], ["N", 0.8333, 0.1667, 0.1753], ["Ga", 0.0, 0.5, 0.216], ["Ga", 0.1667, 0.8333, 0.216], ["Ga", 0.0, 0.0, 0.216], ["Ga", 0.1667, 0.3333, 0.216], ["Ga", 0.3333, 0.6667, 0.216], ["Ga", 0.3333, 0.1667, 0.216], ["Ga", 0.5, 0.5, 0.216], ["Ga", 0.6667, 0.8333, 0.216], ["Ga", 0.5, 0.0, 0.216], ["Ga", 0.6667, 0.3333, 0.216], ["Ga", 0.8333, 0.6667, 0.216], ["Ga", 0.8333, 0.1667, 0.216], ["N", 0.1667, 0.6667, 0.2293], ["N", 0.3333, 1.0, 0.2293], ["N", 0.1667, 0.1667, 0.2293], ["N", 0.3333, 0.5, 0.2293], ["N", 0.5, 0.8333, 0.2293], ["N", 0.5, 0.3333, 0.2293], ["N", 0.6667, 0.6667, 0.2293], ["N", 0.8333, 1.0, 0.2293], ["N", 0.6667, 0.1667, 0.2293], ["N", 0.8333, 0.5, 0.2293], ["N", 0.0, 0.8333, 0.2293], ["N", 1.0, 0.3333, 0.2293], ["H", 0.3333, 1.0, 0.2506], ["H", 0.1667, 0.1667, 0.2506], ["H", 0.3333, 0.5, 0.2506], ["H", 0.5, 0.8333, 0.2506], ["H", 0.6667, 0.6667, 0.2506], ["H", 0.6667, 0.1667, 0.2506], ["H", 0.8333, 0.5, 0.2506], ["H", 0.0, 0.8333, 0.2506], ["H", 1.0, 0.3333, 0.2506], ["O", 0.419, 0.2575, 0.918], ["Ca", 0.9046, 0.9854, 0.8006], ["Ta", 0.0537, 0.8081, 0.8749], ["O", 0.4538, 0.2209, 0.7753], ["Ta", 0.8354, 0.0162, 0.9416], ["O", 0.9746, 0.1267, 0.9137], ["O", 0.1716, 0.3163, 0.9607], ["Ca", 0.3944, 0.9913, 0.7722], ["O", 0.8464, 0.1999, 0.6225], ["O", 0.8524, 0.6846, 0.6202], ["O", 0.6315, 0.8032, 0.737], ["O", 0.217, 0.0031, 0.7406], ["Ca", 0.4701, 0.6494, 0.7704], ["Ta", 0.0079, 0.8411, 0.6351], ["Ta", 0.5452, 0.3446, 0.8051], ["O", 0.4741, 0.4602, 0.7347], ["O", 0.3765, 0.1949, 0.8297], ["Ca", 0.9144, 0.6128, 0.8143], ["O", 0.9205, 0.8456, 0.8848], ["O", 0.0358, 0.5282, 0.6203], ["O", 0.0492, 0.0886, 0.8389], ["O", 0.6801, 0.8619, 0.9623], ["Ca", 0.2884, 0.2367, 0.752], ["Ta", 0.0018, 0.6628, 0.9423], ["O", 0.7385, 0.9619, 0.8316], ["O", 0.545, 0.8459, 0.6821], ["O", 0.8581, 0.5276, 0.9145], ["Ca", 0.2133, 0.4883, 0.7046], ["O", 0.6272, 0.2863, 0.6214], ["O", 0.9701, 0.4662, 0.7347], ["O", 0.6692, 0.6259, 0.6795], ["Ca", 0.8295, 0.3195, 0.9306], ["O", 0.7533, 0.1419, 0.7336], ["O", 0.6328, 0.5229, 0.8893], ["O", 0.1396, 0.0155, 0.7918], ["Ta", 0.5355, 0.46, 0.6974], ["O", 0.8902, 0.7667, 0.785], ["O", 0.4626, 0.8227, 0.7963], ["O", 0.9288, 0.6116, 0.861], ["O", 0.4682, 0.9473, 0.7322], ["Ca", 0.8576, 0.0072, 0.8749], ["O", 0.0888, 0.8367, 0.8333], ["O", 0.5036, 0.025, 0.9659], ["O", 0.5119, 0.4858, 0.7956], ["O", 0.9401, 0.7314, 0.7308], ["O", 0.8212, 0.0174, 0.7009], ["Ca", 0.1696, 0.1486, 0.9346], ["Ca", 0.7038, 0.4839, 0.643], ["O", 0.4504, 0.0305, 0.9149], ["Ca", 0.6937, 0.013, 0.6479], ["O", 0.3422, 0.1653, 0.6226], ["Ca", 0.2892, 0.7798, 0.6484], ["Ca", 0.7174, 0.5642, 0.7541], ["O", 0.1354, 0.3406, 0.6208], ["O", 0.6981, 0.2873, 0.8905], ["O", 0.1392, 0.8051, 0.9635], ["Ta", 0.6163, 0.9357, 0.7157], ["Ta", 0.9859, 0.3647, 0.6411], ["O", 0.4742, 0.9666, 0.8513], ["Ca", 0.2794, 0.9032, 0.7063], ["Ca", 0.9666, 0.6033, 0.6951], ["O", 0.5095, 0.4889, 0.6227], ["Ca", 0.4961, 0.8706, 0.936], ["O", 0.1558, 0.8303, 0.6195], ["Ca", 0.7473, 0.2914, 0.7008], ["Ca", 0.301, 0.3247, 0.6447], ["O", 0.9772, 0.9904, 0.9609], ["Ca", 0.8001, 0.2746, 0.7763], ["Ta", 0.4768, 0.136, 0.6466], ["O", 0.7069, 0.9502, 0.9115], ["O", 0.0099, 0.9985, 0.622], ["Ta", 0.4663, 0.1535, 0.9428], ["O", 0.2107, 0.0034, 0.8714], ["O", 0.8494, 0.6633, 0.9606], ["O", 0.0621, 0.3436, 0.6735], ["O", 0.108, 0.7529, 0.9078], ["O", 0.7259, 0.4296, 0.7868], ["O", 0.3189, 0.9959, 0.6654], ["Ca", 0.6498, 0.5063, 0.9355], ["O", 0.4904, 0.9976, 0.6231], ["O", 0.9917, 0.8121, 0.673], ["Ta", 0.1843, 0.0442, 0.8317], ["O", 0.8271, 0.161, 0.9612], ["O", 0.3422, 0.6796, 0.9601], ["O", 0.6625, 0.3985, 0.8402], ["O", 0.3856, 0.4796, 0.6811], ["Ta", 0.9313, 0.1277, 0.7355], ["Ta", 0.0997, 0.5707, 0.7617], ["O", 0.9506, 0.9698, 0.7446], ["O", 0.1469, 0.7615, 0.7676], ["O", 0.3089, 0.1162, 0.9649], ["O", 0.922, 0.1593, 0.7737], ["O", 0.1119, 0.2605, 0.7279], ["O", 0.8682, 0.4216, 0.6638], ["O", 0.6053, 0.1266, 0.673], ["O", 0.6828, 0.8455, 0.6228], ["O", 0.2545, 0.5549, 0.7545], ["O", 0.7003, 0.4558, 0.7139], ["Ca", 0.5233, 0.6679, 0.6479], ["O", 0.3557, 0.6675, 0.6225], ["Ta", 0.7487, 0.4657, 0.8768], ["Ta", 0.5735, 0.9623, 0.8218], ["Ca", 0.3274, 0.4992, 0.9405], ["O", 0.0079, 0.4837, 0.7936], ["O", 0.4989, 0.5077, 0.9623], ["O", 0.6113, 0.12, 0.801], ["Ta", 0.0434, 0.8655, 0.7585], ["Ca", 0.8336, 0.8204, 0.7025], ["O", 0.1924, 0.6825, 0.6923], ["Ca", 0.4604, 0.1393, 0.8756], ["O", 0.6451, 0.3117, 0.9583], ["O", 0.9975, 0.5067, 0.9596], ["O", 0.4976, 0.3087, 0.6723]]}, "definitions": "The barrier for holes is the channel's valence edge less the insulator's, and that for electrons is the insulator's conduction edge less the channel's. By our own rule, the glass's valence edge passes over one filled level for every 20 anions, which in oxides usually puts it 0.2 to 0.7 eV under the highest, and with nitrogen can put it further. Its conduction edge passes over up to as many empty levels that are spread over fewer than ten atoms.", "run_times": ["r²SCAN and HSE06 on the channel's crystal (4 atoms): 11 s on 16 vCPUs (Intel Xeon).", "melt, quench and vibrations of the glass with PET-MAD, 6 runs (104 atoms): 1,670 to 2,508 s each on 4 vCPUs (AMD EPYC).", "r²SCAN relaxation of the glass in the DFT code, 6 runs (104 atoms): 257 to 1,081 s each on 16 vCPUs (AMD EPYC, Intel Xeon).", "levels of the glass in the DFT code, once with HSE06 and twice with dielectric-dependent PBE0, 6 runs (104 atoms): 251 to 654 s each on 16 vCPUs (AMD EPYC, Intel Xeon).", "melt and quench of the insulator on the channel with PET-MAD, 10 runs (281 atoms): 1,226 to 1,910 s each on 16 vCPUs (AMD EPYC, Intel Xeon).", "r²SCAN relaxation of the stack in the DFT code, 10 runs (371 atoms): 450 to 1,004 s each on 16 vCPUs (AMD EPYC, Intel Xeon)."]}